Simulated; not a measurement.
{"formula": "AuGaTe2", "space_group": "P1", "property": "electric field gradients and quadrupole couplings", "method": {"name": "r²SCAN+rVV10", "program": "dft", "known_error": "These runs use's own PAW data, which differ from the ground state's."}, "notes": ["The gradients are for atoms at rest. Vzz is the tensor's principal value of largest size. A coupling is the size of eQVzz/h, for the isotope's tabulated quadrupole moment Q (Stone, IAEA, INDC(NDS)-0833, 2021). A site's number counts its element's sites in the structure's order.", "Spin–orbit coupling is left out, which can move the gradients at and beside Au and Te. In our tests it moved some heavy elements' by next to nothing, and Bi's in Bi₂Se₃ by over half.", "The remaining notes are on the crystal's structure and ground state.", "Without spin–orbit coupling, a narrow gap in r²SCAN+rVV10 of a compound of Sb, Te, Hg or Tl can be too wide as well as too narrow."], "caution": "Some of these results are doubtful; see the notes after them.", "structure": {"cell": {"a": 4.339, "b": 7.494, "c": 8.148, "alpha": 114.55, "beta": 98.87, "gamma": 94.81}, "sites": [["Au", "1a", 0, 0, 0], ["Au", "1a", -0.0051, 0.6464, 0.3118], ["Ga", "1a", 0.4771, 0.0214, 0.6242], ["Ga", "1a", 0.7365, 0.8758, 0.1937], ["Te", "1a", 0.1836, 0.6714, 0.0155], ["Te", "1a", 0.5369, 0.2065, 0.9801], ["Te", "1a", 0.565, 0.6464, 0.5158], ["Te", "1a", 0.9461, 0.1784, 0.5156]], "relaxed_in": "r²SCAN+rVV10", "starting_structure": "a calculated one from the Alexandria database"}, "values": {"sites": {"Au1": {"Vzz_1e21_V_per_m2": 40.3, "asymmetry": 0.18, "Vzz_axis": "at 60° to its shortest bond (to Ga)", "isotope": "197Au", "quadrupole_coupling_size_MHz": 533, "highest_NQR_line_MHz": 268}, "Au2": {"Vzz_1e21_V_per_m2": 34.4, "asymmetry": 0.26, "Vzz_axis": "at 54° to its shortest bond (to Ga)", "isotope": "197Au", "quadrupole_coupling_size_MHz": 455, "highest_NQR_line_MHz": 230}, "Ga1": {"Vzz_1e21_V_per_m2": -5.56, "asymmetry": 1.0, "isotope": "69Ga", "quadrupole_coupling_size_MHz": 23.0, "highest_NQR_line_MHz": 13.3}, "Ga2": {"Vzz_1e21_V_per_m2": 4.57, "asymmetry": 0.46, "isotope": "69Ga", "quadrupole_coupling_size_MHz": 18.9, "highest_NQR_line_MHz": 9.77}, "Te1": {"Vzz_1e21_V_per_m2": -14.0, "asymmetry": 0.84}, "Te2": {"Vzz_1e21_V_per_m2": -21.7, "asymmetry": 0.44}, "Te3": {"Vzz_1e21_V_per_m2": 33.2, "asymmetry": 0.58}, "Te4": {"Vzz_1e21_V_per_m2": -20.5, "asymmetry": 0.36}}}, "ground_state": {"method": "r²SCAN+rVV10", "program": "dft", "energy_above_hull_meV_per_atom": 66, "magnetic_order": "none"}, "notes_on_the_results": {"notes": ["By Löwdin's projections in the DFT code, Au1's d orbitals hold 9.67 electrons, and dxy + dx²−y² − (dxz + dyz)/2 − dz² is −0.12, with z along the axis of Vzz; Au2's d orbitals hold 9.68 electrons, and dxy + dx²−y² − (dxz + dyz)/2 − dz² is −0.08, with z along the axis of Vzz. These counts move charge from anions to cations, so they compare only between sites with like neighbours, and to about 0.03 electron. A positive imbalance makes Vzz more positive, but uneven p orbitals, which aren't counted, often outweigh it.", "The gradient at Au1 and Au2 is less sure than the known error says. Those of linear gold(I) were 11 to 38% too small, and those of square-planar gold(III) up to 1.9 mm/s off, most of all where the measured one is near zero.", "Where the asymmetry is near 1, Vzz's sign and axis say little.", "The remaining notes are on the crystal's structure and ground state.", "Another structure of this formula, one built by analogy with a form of AuAlTe₂, in space group Ibam, lies 63 meV per atom below the crystal."]}, "run_times": {"this_property": ["r²SCAN+rVV10 single point with electric field gradients (8 atoms, 200 k-points): 37 s on 4 vCPUs (Intel Xeon).", "r²SCAN+rVV10 single point (8 atoms, 200 k-points): 32 s on 16 vCPUs (Intel Xeon).", "Together these used 11 vCPU-minutes."]}}